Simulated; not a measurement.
{"formula": "MnGa2I4Br4", "space_group": "C2/m", "property": "altermagnetism and spin splitting", "method": {"name": "r²SCAN+U+rVV10 (U = 1.7 eV on Mn)", "program": "dft", "known_error": "Its classing of a given order agreed with a second analysis for all 137 antiferromagnets in our tests, so it is as sure as the calculated order and structure."}, "notes": ["The values leave out spin–orbit coupling.", "The remaining notes are on the crystal's structure and ground state.", "In our tests on five chlorides and bromides, the gap in r²SCAN with a U was up to 1.5 eV too narrow.", "With spin–orbit coupling a gap in r²SCAN+U+rVV10 is usually too narrow, so it needn't be nearer the real one than the gap without.", "r²SCAN+U+rVV10 can choose the wrong magnetic order, or give one to a crystal that really has none."], "caution": "The crystal's structure or ground state is in some doubt; see the notes after the results.", "values": {"is_altermagnet": false, "largest_spin_moment_within_a_sphere_μB": 4.55}, "structure": {"cell": {"a": 13.245, "b": 8.937, "c": 6.618, "beta": 91.52}, "sites": [["Mn", "2a", 0, 0, 0], ["Ga", "4i", 0.1847, 0, 0.6311], ["I", "4i", 0.1881, 0, 0.2461], ["I", "4i", 0.3651, 0, 0.7537], ["Br", "8j", 0.0869, 0.2025, 0.7581]], "relaxed_in": "r²SCAN+U+rVV10 (U = 1.7 eV on Mn)", "starting_structure": "a calculated one from the Open Quantum Materials Database"}, "ground_state": {"method": "r²SCAN+U+rVV10", "program": "dft", "energy_above_hull_meV_per_atom": 13, "magnetic_order": "antiferromagnetic"}, "notes_on_the_results": {"notes": ["In the calculated order, spins are opposed in all of the Mn–Mn pairs at 6.62 Å and in all at 7.99 Å. The real crystal's pattern can be another.", "It isn't an altermagnet, since a translation takes one spin's atoms to the other's, which makes the two spins' bands the same at every k-point. None of the orders that were searched is one.", "The remaining notes are on the crystal's structure and ground state.", "The ground state's band edges weren't searched for again with spin–orbit coupling, so its gap with that may be too wide."]}}